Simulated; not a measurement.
{"formula": "CaPd6Au5", "space_group": "Immm", "property": "Bader charges", "method": {"name": "r²SCAN, with Bader's analysis of the density", "program": "our DFT code", "known_error": "In our tests on over 100 crystals, our DFT code's and VASP's mean charges of an element differed by 0.01 e in the median, and by about 0.3 e at most, in perchlorates, where our DFT code's match a calculation with all the electrons."}, "notes": ["Sites are numbered by element in the order of the structure's list, and are given only where an element's atoms differ by 0.05 e or more.", "A Bader charge is not an oxidation state: in a salt it's usually smaller, and in an alloy it also counts how the atoms share the space.", "Our own script averages the atoms' charges, and gives any maximum of the density on a bond between two like atoms of a non-metal or metalloid to those atoms.", "Electrons between the atoms, as in an electride, count as an atom's unless the density has a maximum there.", "The values leave out spin–orbit coupling."], "values": {"mean_charges_e": {"Ca": 1.36, "Pd": -0.05, "Au": -0.21}, "charges_of_unlike_sites_e": {"Pd1": -0.11, "Pd2": -0.02, "Au1": -0.15, "Au2": -0.12, "Au3": -0.32}, "mean_basin_volumes_Å3": {"Ca": 11.3, "Pd": 16.3, "Au": 18.4}}, "structure": {"cell": {"a": 4.288, "b": 7.359, "c": 12.735}, "sites": [["Ca", "2a", 0, 0, 0], ["Pd", "4h", 0, 0.2362, 0.5], ["Pd", "8l", 0, 0.257, 0.1698], ["Au", "2d", 0.5, 0, 0.5], ["Au", "4i", 0, 0, 0.3296], ["Au", "4j", 0.5, 0, 0.1622]], "relaxed_in": "r²SCAN", "starting_structure": "a calculated one from the Alexandria database"}, "ground_state": {"method": "r²SCAN", "program": "our DFT code", "energy_above_hull_meV_per_atom": 18, "magnetic_order": "none"}, "run_times": {"this_property": ["Our DFT code, r²SCAN single point with Bader charges (12 atoms, 480 k-points): 14 s on 16 vCPUs (AMD EPYC)."]}}